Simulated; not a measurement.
{"formula": "Fe2GeO4", "space_group": "Fd-3m", "property": "relaxed structure and ground state", "method": {"name": "MS2", "program": "VASP 6.6.1", "in_general": "The crystal is relaxed with density functional theory in VASP, a plane-wave PAW code, using MS2, a meta-GGA functional, with spin. DFT starts from a learned potential's guess (PET-MAD or PET-OMat) where that lies near the starting structure, and from the starting structure too where the guess goes far. A few collinear magnetic orders are tried wherever a moment survives, and the relaxation keeps the starting symmetry unless such an order lowers it. All this is at 0 K, for perfectly ordered crystals, without zero-point energy, spin–orbit coupling, a Hubbard U or long-range dispersion forces. VASP gives the energies, forces and stresses, and our own optimiser moves the atoms and the cell, with the stress corrected for the finite cutoff. In our tests, runs on one structure settled in states up to 0.17 eV per atom apart, and volumes were up to 8% too small."}, "values": {"volume_Å3_per_atom": 9.47, "density_g_per_cm3": 6.22, "formation_energy_eV_per_atom": -1.434, "band_gap_eV": 0.74, "least_direct_gap_eV": 0.74, "magnetic_order": "none"}, "structure": {"origin_choice": 2, "cell": {"a": 8.093}, "sites": [["Fe", "16c", 0, 0, 0], ["Ge", "8b", 0.375, 0.375, 0.375], ["O", "32e", 0.2464, 0.2464, 0.2464]], "relaxed_in": "MS2", "starting_structure": "a measured one from the Crystallography Open Database", "before_relaxation": {"space_group": "Fd-3m", "origin_choice": 2, "cell": {"a": 8.413}, "sites": [["Fe", "16c", 0, 0, 0], ["Ge", "8b", 0.375, 0.375, 0.375], ["O", "32e", 0.2534, 0.2534, 0.2534]]}}, "measured": ["Measured at an unlisted temperature: a = 8.413 Å (Welch et al., Mineralogical Magazine, 2001; COD 9009520). The relaxed volume is 11.0% smaller. In the measured cell, the relaxed fractional coordinates put every atom within 0.11 Å of its measured place."], "notes_on_the_results": {"notes": ["Relaxed Fe₂GeO₄: space group Fd-3m, 14 atoms in the primitive cell, 9.47 Å³ per atom, 6.22 g/cm³", "Neighbours: Fe has 6 O at 1.99 Å [FeO₆ octahedron]. Ge has 4 O at 1.80 Å [GeO₄ tetrahedron]. O has 1 Ge at 1.80 Å and 3 Fe at 1.99 Å. The shortest Fe–Fe distance is 2.86 Å, Fe–Ge 3.36 Å and Ge–Ge 3.50 Å.", "Formation energy: −1.434 eV per atom, from ferromagnetic bcc Fe (space group Im-3m), Ge (space group Fd-3m) and O₂ molecules.", "Magnetism: no moments.", "This is the lowest state found from 11 collinear starts. On one structure close to the final one, rougher runs with fewer k-points give the states these energies in meV per Fe, by the share of Fe–Fe pairs that are opposed: 2/3 at 2.86 Å and 1/3 at 4.96 Å (3.2 μB on Fe), −46; 1/4 at 2.86 Å and half at 4.96 Å (3.2 μB on Fe), −40; 1/3 at 2.86 Å and 2/3 at 4.96 Å (3.2 μB on Fe), −32; 2/3 at 2.86 Å and 2/3 at 4.96 Å (3.2 μB on Fe), −21; parallel (3.3 μB on Fe), 0. With each relaxed and with the full k-points, this state lies 137 meV per Fe below parallel spins. In the list, the state at 0 is a metal.", "Band gap (MS2): 0.74 eV, direct, at Γ. The valence bands are as high at L, to within 0.01 eV."]}, "run_times": {"this_calculation": ["VASP, MS2 single point, 12 runs: from 2.8 min (14 atoms, 4×4×4 k-mesh, light settings) to 32 min (28 atoms, 32 k-points, spin-polarised, light settings) on 4 vCPUs, summing to 2.2 h.", "VASP, MS2 single point, 8 runs (spin-polarised): from 5.2 min (14 atoms, 5×5×5 k-mesh) to 50 min (28 atoms, 64 k-points) on 16 vCPUs, summing to 2.1 h.", "The learned potential PET-OMat, finite-difference Hessian to precondition DFT's relaxation, 7 runs: from 9 s (14 atoms) to 16 s (28 atoms) on 4 vCPUs (AMD EPYC), summing to 90 s.", "VASP, MS2 relaxation, 7 runs: from 14 min (14 atoms, 4×4×4 k-mesh, spin-polarised, 3 steps) to 2.0 h (28 atoms, 32 k-points, spin-polarised, 9 steps) on 16 vCPUs (AMD EPYC), summing to 4.7 h.", "VASP, MS2 single point with band energies (14 atoms, 6×6×6 k-mesh, bands at 56 k-points): 6.5 min on 16 vCPUs (Intel Xeon).", "Together these used 119 vCPU-hours."]}}